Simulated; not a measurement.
{"formula": "RhIrO4", "space_group": "Cmmm", "property": "optical response and colour of a metal", "method": {"name": "r²SCAN", "program": "dft", "known_error": "In our tests on 21 metals, its reflectance near 633 nm missed the measured one by 4 percentage points in the median, but by 19 to 28 in copper, TiN and AuAl₂, and in an earlier test by 38 in VN."}, "notes": ["The spectrum is that of independent particles, without local fields or spin–orbit coupling. The free electrons' damping isn't calculated, but taken as 0.1 eV. The transitions between bands are smeared by 0.1 eV, and their lifetimes, which would smooth peaks and dips, are left out.", "A reflectance is a flat surface's at normal incidence, and the colour is that of its mirror reflection in daylight. They and ε are means over polarisations. The film is free-standing and has that mean ε, and the sunlight is AM1.5G. The sphere is far smaller than the wavelength, and a value for a range is a mean over photon energy. The dip is the lowest clear local minimum from 390 to 750 nm, and its place is only rough.", "These are the figures of the magnetic order that is given, and can change much with that order. The plasma energy and colour can be far off if the moments are false.", "The lowest plasmon is taken as the first energy at which ε₁ rises through zero with an ε₂ under 2, or under 5 if that zero is sharp. The strongest peak of energy loss can lie far higher. Over 8 eV ε₁ often grazes zero, so the plasmon can be many eV wide, and another zero could have counted. Its energy hasn't been tested against measurement.", "The remaining notes are on the crystal's structure and ground state.", "Without a U, r²SCAN can turn an insulating oxide or halide with moments into a metal.", "r²SCAN can give a metal moments that are too large, or that the real one lacks, and can choose the wrong order."], "caution": "The crystal's structure or ground state is in some doubt; see the notes after the results.", "structure": {"cell": {"a": 6.323, "b": 6.377, "c": 3.127}, "sites": [["Rh", "2a", 0, 0, 0], ["Ir", "2c", 0.5, 0, 0.5], ["O", "4h", 0.1956, 0, 0.5], ["O", "4i", 0, 0.31, 0]], "relaxed_in": "r²SCAN", "starting_structure": "a calculated one from the Open Quantum Materials Database"}, "values": {"unscreened_plasma_energy_of_free_electrons_eV": 2.82, "least_unscreened_plasma_energy_over_polarisations_eV": 2.67, "polarisation_of_plasmon_and_onset": "none, as they are those of the mean ε", "lowest_plasmon_eV": 10.49, "interband_onset_eV": null, "reflectance_percent": {"450 nm": 30, "550 nm": 22, "633 nm": 24, "650 nm": 25}, "permittivity_at_633_nm": {"ε1": 3.0, "ε2": 4.9}, "dip_in_reflectance": {"wavelength_nm": 540, "reflectance_percent": 21}, "interband_ε2": {"0.5 eV": 42, "0.75 eV": 13, "1 eV": 8.3, "1.25 eV": 7.2, "1.5 eV": 6.5, "2 eV": 4.6, "3 eV": 8.1, "5 eV": 4.0}, "colour_CIELAB": {"L*": 54, "a*": 7, "b*": -10, "C*": 13}, "sunlight_absorbed_by_an_opaque_piece_percent": 64, "daylight_through_a_10_nm_film_percent": 66, "width_of_hyperbolic_range_eV": 0.0, "absorption_of_a_small_sphere_in_water_um2_per_um3": {"400 to 700 nm": 11, "700 to 1350 nm": 13}, "mean_interband_ε2_from_800_to_2500_nm": 12}, "ground_state": {"method": "r²SCAN", "program": "dft", "energy_above_hull_meV_per_atom": 0, "magnetic_order": "antiferromagnetic", "kind_of_order_is_decided_in_this_method": false}, "notes_on_the_results": {"notes": ["The free electrons' plasma energy is 2.82 eV (2.9 along a, 2.7 along b and 2.9 along c). The mean ε₁ first rises through zero at 1.27 eV, but with an ε₂ of 7.5 that is too damped to count as a plasmon. The lowest zero that is sharp, or has little loss, is the plasmon at 10.49 eV.", "Up to 8 eV, the mean ε₂ of the transitions between bands has local peaks of 8.4 at 3.1 eV and 9.3 at 6.0 eV. It is already over 1 at 0.3 eV, the lowest energy that is looked at, so no onset is given. A clear window, in which it stays under 1 just above the plasmon, is looked for only where the plasmon lies under 5 eV.", "At 633 nm, by axis, ε is 3.0 + 6.1i along a, 4.2 + 2.8i along b and 1.7 + 6.0i along c. Depending on the polarisation, it reflects 27% along a, 17% along b and 29% along c, a contrast of 12 points.", "Between 0.5 and 5 eV, a small sphere of it in water absorbs with its most prominent peak at 4.53 eV, where its cross-section for each volume is 46 μm² per μm³ and ε is 0.54 + 4.0i for the polarisation that absorbs most. The sphere's plasmon needs ε₁ near −3.5 and a small ε₂.", "From 6.41 eV to 7.29 eV, ε₁ is negative for one polarisation and positive for another, and that is the widest of several such stretches. But to count as hyperbolic it has to be larger in size than ε₂ in both, and no such range is 0.05 eV wide. Within that stretch it comes nearest at 7.01 eV, where ε is −1.1 + 5.7i along a, 1.3 + 6.9i along b and −0.41 + 8.6i along c.", "The remaining notes are on the crystal's structure and ground state.", "The crystal's relaxation began in space group P2/m with 6 atoms in the primitive cell, and ended within 0.03 Å of the higher symmetry of space group Cmmm.", "The magnetic order is undecided, since the lowest states are too close to rank with confidence.", "Spin–orbit coupling takes the ground state's largest spin moment from 0.21 to 0.12 μB."]}, "run_times": {"this_property": ["r²SCAN single point with independent-particle optics (12 atoms, 702 k-points, 351-point k-mesh for the optics, 122 bands, k·p interpolation between the k-points, spin-polarised): 2.2 min on 16 vCPUs (Intel Xeon)."]}}